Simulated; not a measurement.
{"material": "amorphous C₆₃Si₃₇ at 2.008 g/cm³", "family": "covalent amorphous films", "design": {"base": "C", "second": "Si", "second_percent": 37, "third": null, "third_percent": 0, "fourth": null, "fourth_percent": 0, "packing": 74}, "nominal_atomic_percent": {"C": 63.0, "Si": 37.0}, "method": "One cell of this glass, which learned potentials quenched from the melt and DFT then relaxed. One cell's values scatter about the glass's. Springs hindered gas molecules from forming while it was hot, and where there is Si they also hinder any O from bonding to C or H. The density is an input. So fast a quench leaves far more dangling bonds than a real film has, and the composition may really crystallise or unmix. VASP then calculated the cells in r²SCAN+rVV10 at one k-point, without spin. A cell counts as relaxed if no force is over 0.15 eV/Å. A learned potential proposes how the ions follow a strain or a field, and directions in which it slides are pinned. That can leave one cell's modulus a fifth too high. The moduli are Voigt's averages, an upper bound. Neighbours are counted within 0.4 Å of the sum of their covalent radii but not across four-membered rings, and their means are over the atoms other than hydrogen. The mean bond length averages each kind of bond's median, and leaves out bonds to hydrogen. The formation energy is from the elements' crystals and molecules, whose runs had their own cutoff and k-meshes, with no correction. The electrons' responses are plain r²SCAN's. The spectrum is of independent electrons on a finer mesh, with the empty bands raised by HSE06's shift. The index is at 633 nm, from ε∞ in a finite field, with that spectrum's dispersion. A defect's absorption can pull a cell's index below √ε∞.", "check_against_measurements": {"summary": "Against measurements on deposited films, at their measured densities, this method's mean error, and its root-mean-square error in a change, were: Young's modulus 15% high and 31% (9 cases, and 4 with no value); index 31% high and 76% (10 cases, and 7 with no value); dielectric constant κ 4% low and 23% (13 cases, and 1 with no value). Over amorphous materials of all sorts, they were 1% high and 2% for 50 bond lengths, and 1% high and 13% for 53 coordination numbers. The index did no better than predicting no change. No formation energy or thermal conductivity was compared.", "properties": {"Young's modulus": {"bar": "missed, with an error in a change of 31%, against a bar of 22% and 143% for predicting no change", "least_change_taken_as_resolved": "37%"}, "dielectric constant κ": {"bar": "missed, with an error in a change of 23%, against a bar of 15% and 40% for predicting no change", "least_change_taken_as_resolved": "27%"}, "mean bond length": {"bar": "missed, with an error in a change of 2.7% among films, against a bar of 2% and 22% for predicting no change", "least_change_taken_as_resolved": "4%"}, "mean coordination number": {"bar": "missed, with an error in a change of 13% (15% among films), against a bar of 10% and 69% for predicting no change", "least_change_taken_as_resolved": "17%"}}, "failed": {"refractive index": "an error in a change of 76%, against a bar of 3.5% and 18% for predicting no change"}}, "atoms_in_the_cell": {"C": 63, "Si": 37}, "density_g_per_cm3": 2.008, "youngs_modulus_gpa": 130.397, "mean_coordination": 3.44, "mean_bond_length_angstrom": 1.832, "formation_energy_ev_per_atom": 0.533, "pressure_gpa": -4.025, "bulk_modulus_gpa": 83.732, "shear_modulus_gpa": 52.56, "hse06_gap_between_levels_at_gamma_ev": 0.323, "failures": ["It gave no response to a field. Its gap in r²SCAN is under 0.25 eV, which is too narrow for a finite field."], "structure_from_the_learned_potential": {"cubic_cell_side_angstrom": 11.409, "positions_angstrom": {"C": [[2.915, 8.817, 3.563], [7.385, 0.997, 5.258], [9.01, 9.015, 3.297], [5.941, 7.845, 10.776], [7.554, 0.025, 11.253], [6.938, 2.277, 5.683], [6.893, 5.841, 2.842], [2.614, 6.262, 1.894], [3.391, 4.476, 9.888], [8.775, 0.655, 5.454], [0.343, 9.008, 0.3], [3.275, 2.197, 8.016], [7.838, 3.338, 5.995], [10.197, 3.815, 6.814], [1.511, 2.501, 11.279], [2.31, 10.896, 8.332], [0.262, 1.925, 7.579], [9.314, 7.004, 7.012], [3.736, 2.707, 3.384], [9.314, 10.831, 4.994], [1.256, 9.755, 11.061], [4.669, 9.816, 1.11], [10.27, 8.256, 3.479], [9.322, 7.992, 7.968], [1.451, 8.845, 3.565], [7.015, 10.128, 4.428], [4.241, 1.457, 7.415], [0.0, 11.309, 6.17], [7.372, 4.705, 6.237], [10.659, 10.514, 5.308], [7.308, 2.47, 0.348], [2.371, 7.863, 6.353], [9.228, 2.949, 6.277], [8.045, 8.637, 8.408], [1.398, 6.677, 1.456], [10.628, 8.325, 8.671], [7.491, 1.209, 0.312], [0.431, 8.625, 8.078], [3.148, 8.146, 9.278], [6.089, 4.942, 6.83], [1.054, 8.716, 6.61], [2.384, 5.316, 7.324], [8.462, 9.957, 4.193], [8.956, 7.738, 0.009], [7.584, 10.373, 10.514], [7.001, 3.725, 0.419], [3.201, 3.34, 2.333], [1.831, 1.315, 10.703], [0.282, 5.695, 5.088], [9.627, 1.58, 6.149], [11.032, 5.406, 3.907], [4.183, 5.001, 10.831], [6.461, 11.356, 4.808], [7.136, 5.109, 11.392], [10.342, 5.108, 0.831], [10.9, 1.121, 6.673], [4.118, 10.122, 11.316], [4.226, 2.037, 4.394], [8.179, 6.376, 2.416], [3.462, 10.684, 5.835], [5.49, 9.884, 8.342], [11.348, 3.286, 7.484], [5.053, 4.048, 6.91]], "Si": [[3.306, 6.909, 3.485], [2.465, 11.062, 0.277], [3.587, 10.365, 2.55], [1.669, 10.565, 6.61], [8.15, 8.229, 1.804], [1.558, 4.197, 10.343], [3.608, 8.922, 5.316], [3.574, 4.076, 7.998], [5.616, 7.061, 3.267], [0.107, 8.913, 4.831], [4.651, 8.963, 9.885], [1.514, 3.067, 1.651], [1.808, 1.228, 8.733], [5.545, 6.36, 7.929], [5.816, 5.975, 10.337], [1.778, 9.332, 9.242], [4.092, 10.987, 7.596], [5.865, 8.387, 1.22], [8.737, 5.93, 0.654], [6.423, 8.429, 7.442], [4.487, 0.162, 4.468], [10.609, 5.681, 6.742], [9.488, 6.5, 3.761], [6.076, 8.562, 5.017], [10.651, 7.935, 10.616], [2.065, 6.134, 5.562], [7.373, 10.501, 8.616], [7.668, 8.533, 10.317], [0.37, 5.943, 0.006], [8.175, 6.331, 5.75], [3.796, 4.862, 1.322], [5.14, 2.477, 6.052], [6.092, 4.801, 1.656], [11.304, 4.632, 2.248], [0.431, 8.273, 2.17], [0.797, 4.797, 8.161], [3.211, 7.011, 7.864]]}}, "structure_relaxed_by_dft": {"cubic_cell_side_angstrom": 11.409, "positions_angstrom": {"C": [[2.916, 8.79, 3.554], [7.376, 0.979, 5.286], [9.0, 8.999, 3.289], [5.956, 7.852, 10.776], [7.576, 0.054, 11.29], [6.918, 2.255, 5.704], [6.917, 5.794, 2.805], [2.597, 6.232, 1.94], [3.432, 4.431, 9.865], [8.777, 0.654, 5.452], [0.324, 8.98, 0.319], [3.253, 2.191, 8.02], [7.822, 3.318, 6.001], [10.181, 3.813, 6.856], [1.451, 2.428, 11.266], [2.287, 10.874, 8.317], [0.264, 1.921, 7.605], [9.251, 7.005, 7.042], [3.795, 2.67, 3.35], [9.31, 10.831, 4.98], [1.258, 9.726, 11.084], [4.695, 9.813, 1.124], [10.264, 8.243, 3.497], [9.288, 8.025, 7.966], [1.445, 8.839, 3.561], [7.006, 10.115, 4.434], [4.228, 1.436, 7.407], [0.01, 11.326, 6.139], [7.363, 4.681, 6.235], [10.669, 10.528, 5.279], [7.399, 2.518, 0.376], [2.355, 7.864, 6.372], [9.21, 2.944, 6.303], [8.005, 8.694, 8.373], [1.303, 6.561, 1.529], [10.593, 8.344, 8.672], [7.558, 1.246, 0.323], [0.408, 8.625, 8.081], [3.13, 8.118, 9.329], [6.083, 4.925, 6.832], [1.016, 8.716, 6.61], [2.371, 5.318, 7.358], [8.446, 9.941, 4.211], [8.961, 7.741, 0.012], [7.585, 10.402, 10.528], [7.007, 3.748, 0.325], [3.247, 3.307, 2.325], [1.813, 1.245, 10.702], [0.258, 5.743, 5.143], [9.625, 1.578, 6.16], [11.038, 5.475, 3.945], [4.22, 5.042, 10.786], [6.457, 11.342, 4.843], [7.216, 5.133, 11.327], [10.402, 5.149, 0.776], [10.908, 1.13, 6.676], [4.145, 10.136, 11.313], [4.255, 2.006, 4.383], [8.221, 6.36, 2.395], [3.437, 10.671, 5.808], [5.436, 9.864, 8.291], [11.326, 3.288, 7.541], [5.031, 4.048, 6.911]], "Si": [[3.311, 6.854, 3.526], [2.479, 11.021, 0.294], [3.603, 10.318, 2.544], [1.659, 10.561, 6.591], [8.176, 8.237, 1.776], [1.627, 4.145, 10.404], [3.59, 8.898, 5.314], [3.564, 4.053, 8.001], [5.632, 7.006, 3.276], [0.107, 8.917, 4.838], [4.635, 8.949, 9.908], [1.618, 3.286, 1.514], [1.804, 1.207, 8.737], [5.542, 6.349, 7.939], [5.846, 6.001, 10.321], [1.765, 9.323, 9.243], [4.049, 10.983, 7.566], [5.89, 8.394, 1.229], [8.786, 5.924, 0.628], [6.375, 8.413, 7.387], [4.506, 0.123, 4.456], [10.579, 5.684, 6.798], [9.452, 6.502, 3.782], [6.053, 8.548, 5.005], [10.629, 7.973, 10.601], [2.062, 6.13, 5.596], [7.219, 10.44, 8.704], [7.676, 8.544, 10.356], [0.377, 5.987, 11.314], [8.132, 6.294, 5.764], [3.8, 4.897, 1.239], [5.104, 2.463, 6.052], [6.094, 4.831, 1.561], [0.088, 4.983, 2.186], [0.4, 8.263, 2.171], [0.789, 4.809, 8.214], [3.193, 7.007, 7.888]]}}, "run_times": ["melt and quenches on learned NEPs in LAMMPS, and an anneal on PET-MAD-S 1.6, 6 runs (100 atoms): 5,046 to 6,184 s each on 4 vCPUs (AMD EPYC).", "r²SCAN+rVV10 relaxation in VASP, 4 runs (100 atoms): 289 to 945 s each on 16 vCPUs (AMD EPYC, Intel Xeon).", "r²SCAN response to a field in VASP, with no result, 3 runs: 84 to 101 s each on 16 vCPUs (AMD EPYC).", "r²SCAN+rVV10 elastic constants in VASP, 4 runs (100 atoms): 840 to 1,171 s each on 16 vCPUs (AMD EPYC).", "HSE06 levels in VASP, 4 runs (100 atoms): 87 to 165 s each on 16 vCPUs (AMD EPYC).", "r²SCAN optical spectrum in VASP, 4 runs (100 atoms): 296 to 718 s each on 16 vCPUs (AMD EPYC, Intel Xeon).", "r²SCAN response to a field in VASP (100 atoms): 1,817 s on 16 vCPUs (Intel Xeon).", "a step, with no result: 11,149 s on 16 vCPUs (AMD EPYC)."]}